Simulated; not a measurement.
{"formula": "Mg6FeO8", "space_group": "Fm-3m", "property": "refractive index and optical absorption", "method": {"name": "r²SCAN+U by independent particles, moved to HSE06's gap, without excitons, local fields, phonons or spin–orbit coupling", "program": "dft", "known_error": "We have no test on magnets, and in our tests on 54 other crystals with direct gaps over 1.2 eV, it missed the refractive index measured below the gap by 3% on average."}, "notes": ["In a magnet one shift for all transitions is crude, and those within an ion's own shell, which colour many such crystals, are missing. Its magnetic order, with its orbitals, has less symmetry than the given structure, and so adds to any difference between polarisations. Domains, or warmth, would average that part out.", "The onsets share the error of HSE06's gap. In our tests on 44 magnetic insulators of 3d metals, HSE06 missed the measured gap, mostly an edge of absorption, by 0.7 eV on average, and was usually too wide.", "The remaining notes are on the crystal's structure and ground state.", "In our tests on oxides, the gap in r²SCAN with a U missed measured ones by 0.5 eV on average, and was about as often too wide as too narrow.", "r²SCAN+U can choose the wrong magnetic order, or give one to a crystal that really has none."], "caution": "Some of these results are doubtful; see the notes after them.", "structure": {"cell": {"a": 8.35}, "sites": [["Mg", "24d", 0, 0.25, 0.25], ["Fe", "4a", 0, 0, 0], ["O", "8c", 0.25, 0.25, 0.25], ["O", "24e", 0.2282, 0, 0]], "relaxed_in": "r²SCAN+U (U = 2.5 eV on Fe)", "starting_structure": "a calculated one, made by putting other elements into a structure from the Materials Project or the Crystallography Open Database and relaxing it with the learned potential PET-OMat"}, "values": {"refractive_index_at_long_wavelengths": 1.87, "electronic_permittivity": 3.51, "refractive_index_at_589_nm": 1.92, "abbe_number": 22, "onset_of_direct_absorption_at_1_per_μm_eV": 4.13, "onset_above_band_gap_eV": 0.74, "onset_of_direct_absorption_at_10_per_μm_eV": 4.46, "direct_absorption_at_589_nm_per_μm": 0, "efficiency_of_an_ideal_solar_cell_0.5_μm_thick_by_direct_absorption_percent": 0.3}, "ground_state": {"method": "r²SCAN+U", "program": "dft", "energy_above_hull_meV_per_atom": 19, "magnetic_order": "antiferromagnetic"}, "notes_on_the_results": {"notes": ["Every transition is moved up by 1.32 eV, which makes the least direct gap 3.39 eV, as in HSE06. That is also its band gap.", "The transition across r²SCAN+U's least direct gap is forbidden or nearly so: its Kane energy 2|p|²/m is under 0.01 eV. The first transition at that point whose mean Kane energy is 1 eV or more lies 2.20 eV higher.", "Direct absorption that is under 1 per μm, but can still matter in a thick piece, begins at the least direct gap of 3.39 eV.", "Some polarisation reaches 1 per μm at 3.75 eV, and at 4.27 eV all of them do, a spread of 0.53 eV. In between, the strongest absorption falls back to 0.33 per μm, at 3.90 eV.", "Up to 10 eV, the mean ε₂, smoothed, has peaks of 3.7 at 4.7 eV, 4.0 at 5.6 eV and 2.7 at 6.6 eV.", "The order of its spins splits polarisations that the given structure makes alike, so the spread of the onsets is unsure, and the birefringence may owe something to that order."]}, "run_times": {"this_property": ["HSE06 single point with band energies (30 atoms, 30 k-points, bands at 4 k-points, spin-polarised): 90 s on 16 vCPUs (AMD EPYC).", "r²SCAN+U single point with independent-particle optics, 2 runs (30 atoms, 192 k-points, spin-polarised): 70 s (1 k-point for the optics, 50 empty bands) and 44 min (82 empty bands) on 16 vCPUs (AMD EPYC).", "Together these used 12 vCPU-hours."]}}